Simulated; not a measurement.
{"formula": "LiFePuO6", "space_group": "P4_2nm", "property": "orbital make-up of the electronic states", "method": {"name": "r²SCAN+U (U = 2.5 eV on Fe and 1 eV on Pu), with Löwdin's projections of the states", "program": "dft", "known_error": "We haven't tested it with a U on an f shell, and without a U another choice of orbitals often changes a share by 10 to 60% of itself, and typically moves a centre by 0.1 eV, or by 0.3 for an early metal's d and 0.7 for a metal's p."}, "notes": ["The DFT code projects the states on free atoms' orbitals, made orthogonal by Löwdin's method, and our own script averages over energy, so counts and shares are approximate.", "A shell's centre is the mean energy of the middle 80% of its filled states, over all its element's atoms, and its marks are the means around their 10% and 90% points. Its count includes its share of the bonds, so a formally empty shell has one too.", "What a shell has below the lowest energy that is counted, as in the 2s bands of N, O and F, is left out, so its count can be short.", "Energies are from the valence-band top, and states are counted down to −12 eV. A shell may have gaps between its marks, so its centre is a mean and needn't be a level. Weight in a distant band can pull a mark far out, and the centre too.", "The U lowers the filled states of the shell that it acts on and raises the empty ones, so these figures depend on its size.", "In reality the 5f states of Pu are much changed by spin–orbit coupling and by correlation, which are left out, so their figures are only a rough guide.", "The shares of the highest filled and the lowest empty state are means over any states that are degenerate with them. Those within 0.3 eV can differ, since a flatter band nearby can outweigh that state.", "The rest of the states lies in shells that aren't named, such as most elements' outer s, or in no orbital, as between the atoms. Most metals' empty p shells aren't projected on, so their neighbours' counts and shares take in part of that weight.", "The d shell of Pu is wide enough to take in part of the neighbours' states, so its weight in the filled states can be too high.", "The remaining notes are on the crystal's structure and ground state.", "In our tests on oxides, the gap in r²SCAN with a U missed measured ones by 0.5 eV on average, and was about as often too wide as too narrow.", "With spin–orbit coupling a gap in r²SCAN+U is usually too narrow, so it needn't be nearer the real one than the gap without.", "r²SCAN+U can choose the wrong magnetic order, or give one to a crystal that really has none."], "caution": "The crystal's structure or ground state is in some doubt; see the notes after the results.", "structure": {"cell": {"a": 4.849, "c": 8.751}, "sites": [["Li", "2a", 0, 0, 0], ["Fe", "2a", 0, 0, 0.3161], ["Pu", "2a", 0, 0, 0.6622], ["O", "4c", 0.1789, 0.1789, 0.4868], ["O", "4c", 0.1898, 0.1898, 0.8191], ["O", "4c", 0.1855, 0.1855, 0.1723]], "relaxed_in": "r²SCAN+U (U = 2.5 eV on Fe and 1 eV on Pu)", "starting_structure": "a calculated one from the Alexandria database"}, "values": {"filled_shells": {"Fe 3d": {"electrons_per_atom": 5.6, "centre_eV": -5.46, "lower_mark_eV": -6.8, "upper_mark_eV": -1.8}, "Pu 6d": {"electrons_per_atom": 1.6, "centre_eV": -3.77, "lower_mark_eV": -5.5, "upper_mark_eV": -2.1}, "Pu 5f": {"electrons_per_atom": 4.7, "centre_eV": -2.19, "lower_mark_eV": -4.0, "upper_mark_eV": -0.9}, "O 2p": {"electrons_per_atom": 4.6, "centre_eV": -2.57, "lower_mark_eV": -4.9, "upper_mark_eV": -0.7}}, "shares_within_0.3_eV_of_the_valence_band_top_percent": {"O 2p": 77, "Pu 5f": 10, "Fe 3d": 7, "the rest": 5}, "shares_within_0.3_eV_of_the_conduction_band_bottom_percent": {"O 2p": 46, "Pu 5f": 30, "Fe 3d": 18, "Pu 6d": 1, "the rest": 5}, "shares_of_the_highest_filled_state_percent": {"O 2p": 58, "Pu 5f": 25, "Fe 3d": 9, "the rest": 6}, "shares_of_the_lowest_empty_state_percent": {"O 2p": 42, "Pu 5f": 37, "Fe 3d": 17, "the rest": 4}, "other_spins_edge_below_the_valence_band_top_eV": 0.16, "other_spins_edge_above_the_conduction_band_bottom_eV": 0.76, "top_and_bottom_have_opposite_spins": false}, "ground_state": {"method": "r²SCAN+U", "program": "dft", "energy_above_hull_meV_per_atom": 184, "magnetic_order": "ferromagnetic"}, "notes_on_the_results": {"notes": ["The remaining notes are on the crystal's structure and ground state.", "The ground state's moments on plutonium are the spins alone, without the orbital moments that spin–orbit coupling brings. The real moments on plutonium, and their order, may be quite different, or they may vanish.", "The gap depends on the magnetic order: on the k-points of the final runs in r²SCAN+U, an order with opposed spins at +1.7 meV per Fe or Pu atom has a gap about 0.4 eV wider than the given order's.", "The electrons with a U may settle in several states, and this is the lowest that a search found in this cell."]}, "run_times": {"this_property": ["r²SCAN+U single point with density of states (18 atoms, 144 k-points, 1,008-point k-mesh for the density of states, spin-polarised): 66 s on 16 vCPUs (AMD EPYC)."]}}